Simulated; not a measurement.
{"fragment": "ZrCp2", "formula": "ZrC10H10", "abbreviations": {"Cp": "cyclopentadienyl, C5H5"}, "face": "ZrSi₂(021)", "about": "Part of a network of reactions for the thermal atomic layer deposition of ZrSi2 on itself. The slab was cut from the crystal at rev-vdW-DF2's lattice (a = 3.698, b = 14.789, c = 3.674 Å), and is 8.9 Å thick, with its lowest 56% of atoms held and Si outermost. In rev-vdW-DF2 it had the lowest surface energy, by only 2.8%, of 36 endings of 9 low-index faces that aren't polar, each in its smallest cell, at chemical potentials midway between those of the film's equilibria with its two neighbouring solids. In rev-vdW-DF2's tests of this slab with Cl, CO and an adatom, a finer k-mesh than the energies' moved an energy of adsorption by up to 0.02 eV (1.3%), a wider cell (where the site was the same) by 0.03 eV (2.3%), and more held layers by 0.10 eV (7.1%), where the percentages are of those energies' mean size. By rev-vdW-DF2's static energies this ending would take up more Si even at the film's Si-poor limit, so a lone fragment here binds to a face that would probably be partly covered.", "method": "Plane-wave PAW DFT. rev-vdW-DF2 made the structures and vibrations, from starts that learned potentials proposed, and r²SCAN+rVV10, optB88-vdW and RPBE are single points on those structures. optB88-vdW is close kin to rev-vdW-DF2, so their agreement shows little, and RPBE has no dispersion, so it binds large fragments too weakly. A star marks what is adsorbed. Each fragment is alone in its cell on a clean face, where a film that grows is crowded and rough. Energies are electronic, with no zero-point energy unless they say so. The slab is Zr30Si60, with its lowest 50 atoms held, in a cell of 1.53 nm² by 27.5 Å, with a dipole correction. Its k-mesh is 2×2 shifted for structures and 2×2 shifted for energies, which are extrapolated from a Gaussian smearing of 0.2 eV. Each energy had a search for lower electronic states. rev-vdW-DF2's also tested for a magnet, and the other methods have spin only where it found one. Free molecules and solids were relaxed in rev-vdW-DF2 too, in cells and meshes of their own, and each method has one cutoff for them and the slab. Atoms count as bonded within 1.22 times the sum of their covalent radii plus 0.1 Å, and hollows of different stacking aren't told apart. Wavenumbers are with the slab held still, so by the reduced mass the stretch of a bond to one of its atoms is too low, by up to about half where that atom is much the lighter.", "search": "The learned potential PET-MAD relaxed 112 starts, which were made by docking it at random sites. It then tried 96 changes to the lowest. Another learned potential relaxed 144 more starts. DFT relaxed 3 of the proposed structures.", "known_errors": ["Against 9 binding energies of H, O and small molecules on Ru, Rh and Ir, derived from measurements, the mean absolute error was 0.33 eV (29% of the mean size) in rev-vdW-DF2, 0.49 (43%) in r²SCAN+rVV10, 0.33 (29%) in optB88-vdW and 0.29 (25%) in RPBE. In rev-vdW-DF2, all of them were too strong. RPBE's error is mostly that of NH₃ and two alkanes, which it binds too weakly or not at all. In rev-vdW-DF2, 7 differences between them of over 0.2 eV (0.61 on average) were 25% off, and 100% had the right sign. So rev-vdW-DF2 missed our pass mark (0.2 eV and 25%, with differences under 50% off and 85% right in sign). Trends between faces are barely tested. No measured case had a halogen, a precursor or a large ligand, or was on Mo or a compound.", "In all 26 whole reactions that were checked against tabulated enthalpies (of metal halides, carbonyls and RuO₄), all four methods put the way from the gaseous precursor to the film too far uphill, by a mean 1.6 to 1.9 eV a molecule (47% to 57% of the mean size). Their spread doesn't show this error, and how it's shared among the steps is unknown.", "A random 75 early fragments were searched again, about three times as hard and from another seed. In rev-vdW-DF2 that found a state over 0.1 eV lower (3% of a mean formation energy) in 6 of them, by at most 0.8 eV. The larger ones among them had had about 50 to 65 starts on PET-MAD, where later ones have 112."], "first_starts_that_became_something_else_on_PET-MAD": {"ZrH(cyclo[CCHCHCHCH])(Cp)*": 2, "Zr(cyclo[CCHCHCHCH])(Cp)* + H*": 1}, "formation_energy_eV": {"reaction": "Zr(solid) + 10 CH4(g) → ZrCp2* + 15 H2(g)", "rev-vdW-DF2": 7.98, "r²SCAN+rVV10": 9.11, "optB88-vdW": 7.89, "RPBE": 10.69, "range": "2.80 eV, 31% of their mean size (1.22 eV without RPBE)", "signs": "agree"}, "in_rev-vdW-DF2": {"bonded": "Zr to 2 Si and 2 Zr", "bonds_to_the_slab_Å": {"Zr1–Si(s)": [2.74, 2.74], "Zr1–Zr(s)": [3.55, 3.74]}, "own_bonds_Å": {"Zr1–C2": 2.52, "Zr1–C4": 2.51, "C2–C4": 1.42, "Zr1–C6": 2.57, "C4–C6": 1.42, "Zr1–C8": 2.57, "C6–C8": 1.42, "Zr1–C10": 2.51, "C2–C10": 1.42, "C8–C10": 1.42, "Zr1–C12": 2.52, "Zr1–C14": 2.51, "C12–C14": 1.41, "Zr1–C16": 2.51, "C14–C16": 1.43, "Zr1–C18": 2.52, "C16–C18": 1.41, "Zr1–C20": 2.52, "C12–C20": 1.42, "C18–C20": 1.42}, "bader_charge_e": 0.65, "bader_charges_e": {"Zr1": 1.66, "C2": -0.12, "C4": -0.16, "C6": -0.17, "C8": -0.17, "C10": -0.16, "C12": -0.14, "C14": -0.14, "C16": -0.14, "C18": -0.14, "C20": -0.19}, "work_function_eV": {"clean": 4.93, "with_it": 3.89}, "d_band_centre_of_the_bonded_atoms_when_clean_eV": 1.3, "largest_move_of_a_slab_atom_Å": 0.19, "wavenumbers_cm-1": "51 57 69 85 89 91 115 139 175 250 266 269 315 321 327 588 591 593 597 768 774 781 790 796 812 825 825 826 827 875 880 886 892 991 995 995 1008 1035 1043 1052 1054 1117 1121 1231 1239 1349 1350 1353 1358 1410 1415 1419 1423 3045 3093 3098 3126 3130 3131 3136 3139 3147 3153", "poses_and_their_eV_above_it_on_the_structures_mesh": [["Zr to 2 Si and 2 Zr", 0.0], ["Zr to 2 Si and 1 Zr", 0.33]], "structure_Å": "Zr1 0.00 0.00 2.02; C2 -0.97 -1.11 4.06; H3 -0.66 -0.77 5.05; C4 -2.07 -0.59 3.31; H5 -2.74 0.20 3.62; C6 -2.17 -1.37 2.12; H7 -2.97 -1.28 1.39; C8 -1.12 -2.31 2.11; H9 -0.94 -3.09 1.37; C10 -0.35 -2.13 3.30; H11 0.52 -2.71 3.59; C12 0.55 2.35 2.75; H13 -0.09 3.18 2.45; C14 0.45 1.57 3.92; H15 -0.31 1.69 4.70; C16 1.52 0.62 3.92; H17 1.72 -0.12 4.69; C18 2.28 0.81 2.74; H19 3.17 0.27 2.45; C20 1.68 1.88 2.02; H21 2.10 2.36 1.14; Zr(s) 1.19 1.34 -1.26; Zr(s) -1.19 -1.33 -1.05; Si(s) 1.50 -1.24 0.09; Si(s) -1.40 1.35 0.09"}, "run_times": ["a search for a fragment's poses with the learned potential PET-MAD (111 atoms): 997 s on 16 vCPUs (AMD EPYC).", "relaxations with a learned potential, and not DFT (111 atoms): 36 s on one shared H100.", "rev-vdW-DF2 relaxation of a slab, 4 runs (90 to 111 atoms): 52 to 781 s each on 16 vCPUs (AMD EPYC, Intel Xeon).", "rev-vdW-DF2 single point on a slab, with a search for lower electronic states, 3 runs (90 to 111 atoms): 38 to 454 s each on 16 vCPUs (AMD EPYC, Intel Xeon).", "r²SCAN+rVV10 single point on a slab, with a search for lower electronic states, 2 runs (90 to 111 atoms): 89 to 129 s each on 16 vCPUs (AMD EPYC).", "optB88-vdW single point on a slab, with a search for lower electronic states, 2 runs (90 to 111 atoms): 42 to 229 s each on 16 vCPUs (Intel Xeon).", "RPBE single point on a slab, with a search for lower electronic states, 2 runs (90 to 111 atoms): 28 to 39 s each on 16 vCPUs (AMD EPYC).", "rev-vdW-DF2 force constants of an adsorbate by finite differences in the DFT code, 4 runs (111 atoms): 781 to 976 s each on 16 vCPUs (AMD EPYC, Intel Xeon)."]}